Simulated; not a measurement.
{"reaction": "[Cd(H₂O)₇]²⁺ + C₁₀H₁₂N₂O₈⁴⁻ ⇌ [Cd(C₁₀H₁₂N₂O₈)(H₂O)]²⁻ + 6 H₂O", "what": "Binding of C₁₀H₁₂N₂O₈⁴⁻, to give Cd(II) with 1 × ethylenediaminetetraacetate, at a net charge of −2", "ligand": {"name": "ethylenediaminetetraacetate", "as_a_neutral_molecule": "C₁₀H₁₆N₂O₈", "SMILES_without_its_movable_protons,_and_with_its_donors_numbered": "[O-:3]C(=[O:7])C[N:1](CC([O-:4])=[O:8])CC[N:2](CC([O-:5])=[O:9])CC([O-:6])=[O:10]"}, "about": "An equilibrium in water at 25 °C and infinite dilution, of the sort that decides what wet etches, cleans and polishes dissolve and keep in solution. A complex here has one central atom, and is given in its lowest form found, with whatever number of bound waters that has. Ions and ligands are crossed to fill series, so many of these species would really precipitate, polymerise or react further, or form too slowly to be seen, and none of that is considered.", "series": ["Binding of C₁₀H₁₂N₂O₈⁴⁻, to give M(II) with 1 × ethylenediaminetetraacetate, at a net charge of −2", "Binding of L, with a charge of −4, to give Cd(II) with 1 × L, at a net charge of −2", "Binding of C₁₀H₁₂N₂O₈⁴⁻, to give Cd(II) with n × ethylenediaminetetraacetate, at a net charge of +2 − 4n"], "method": {"solvent": "There are two models of the water, both inside a continuum. The fuller one gives each solute 12 explicit outer waters, beyond any that are bound to its centre. The other has no outer waters. The continuum has no hydrogen bonds, and hydrates small or highly charged ions too weakly, so without outer waters a reaction that neutralises charge is often too favourable by many powers of ten.", "structures": "The learned potential OrbMol-v2, with a cheap continuum and corrections from DFT, searched the number of bound waters, the donors, the protons' places, the shape and the conformation. The lowest forms were then relaxed in B3LYP-D4 by PySCF, in C-PCM water with SMD's radii, with def2-SVP on H to F, def2-TZVP on heavier atoms (less the main groups' f functions), and diffuse functions on N, chalcogens and halogens. They were ranked by their free energy in ωB97M-V, the main method, less 8 kJ/mol for each bound water, which is our estimate of its gain from outer waters. The lowest was given outer waters, as were any close second and any likely form with one or two more bound waters, which may last only among outer ones. The lowest of those was then taken, by that method and the potential's vibrations, or by DFT's own where those were in doubt. It's used in every method. The model with no outer waters uses the form from which that cluster was begun, which needn't be its own lowest. Except under its clusters, a species is described below as it is with no outer waters.", "outer_waters": "The learned potential searched about 250 arrangements of the outer waters on that form, and B3LYP-D4 relaxed the whole of the likeliest cluster in which the solute keeps its protons and ligands. Its vibrations are from one-sided differences of DFT's forces, less the potential's estimate of their anharmonic error. A solute X has the chemical potential of X(H₂O)₁₂, less that of (H₂O)₁₂ at a twelfth of the liquid's concentration. One minimum so stands for the liquid's many arrangements. Bound waters may come off as it relaxes, which leaves more than 12 outer ones, and those further ones are subtracted at water's own chemical potential. The solute's conformation isn't searched again among the waters, so it may keep an inner hydrogen bond that they would really open. A free ligand, or an ion with only water's ligands, usually has the mean of two or three independent searches. Any CCSD(T) value with outer waters is ωB97M-V's, plus what CCSD(T) changes in the reaction without them, in which each proton is for this counted as H₃O⁺ less H₂O. There is none if a species has another form among the waters.", "free_energies": "All methods share the terms for nuclear motion: a rigid rotor with B3LYP-D4's unscaled harmonic vibrations, from differences of its forces, with Grimme's free-rotor entropy for modes under about 100 cm⁻¹. Small imaginary wavenumbers, which waters' nearly free turns often give, count as real. The terms include the spin's multiplicity and the symmetry number, which for a complex and its clusters is that of its donors on the nearest ideal polyhedron, halved if it's chiral and its ligand isn't. A linear complex has the whole molecule's, if that is larger. Other forms, conformers and orbital degeneracy aren't counted. Solutes are at 1 mol/L, and water is the pure liquid.", "energies": "Final energies are single points by PySCF, in the def2-TZVPD basis with density fitting, in SMD's continuum of water at 25 °C, with SMD18's radii for Br and I and at least 2 Å for each metal. Elements past Kr have def2's scalar-relativistic core potentials, and there is no other relativity, no spin–orbit coupling and no counterpoise correction. The second continuum is C-PCM, with 1.2 times the van der Waals radii (1.32 Å for H, and at least 2.4 Å for metals) and no surface tensions. The values in a vacuum are on the same structures. There most ions with two or more negative charges don't bind their last electrons, which only the basis holds in.", "water": "With outer waters, a water molecule's chemical potential is the step from (H₂O)₁₂ to (H₂O)₁₃, by the means of about 16 searches of each. Without them, it's that of one molecule in the continuum, at 55.34 mol/L.", "properties": "Charges, spins and Wiberg's bond orders are of ωB97M-V's orbitals in SMD, in intrinsic atomic orbitals that are built on the free atoms' Hartree–Fock orbitals. The frontier levels are that calculation's too, where the lowest empty one is often a diffuse state, and the dipole is about the centre of mass.", "tests": "Of 464 species that were searched again with twice the starts, 13 came out over 14 kJ/mol lower with outer waters, which is 2.5 powers of ten in a constant, and 13 as much higher. The largest fall was 25 kJ/mol. Of 925 searches of outer waters on ions that had several, 1 ended over 25 kJ/mol above their middle one, or the lower of two. Such a stray is left out, but wouldn't be noticed in a complex with a ligand, which nearly always has only one. In 189 reactions with no outer waters, ωB97M-V/def2-QZVPPD was 2.9 kJ/mol from the main method on average (4.2% of their free energies' mean size). In 189 reactions with no outer waters, ωB97M-V by Psi4 was 0.9 kJ/mol from the main method on average (1.3% of their free energies' mean size).", "runs": "The runs below include those on rival forms, whose warnings needn't apply to the forms that are used."}, "results": [{"model": "with 12 outer waters", "equation": "[Cd(H₂O)₇]²⁺ + C₁₀H₁₂N₂O₈⁴⁻ ⇌ [Cd(C₁₀H₁₂N₂O₈)(H₂O)]²⁻ + 6 H₂O", "known_error": "Against 553 binding constants that were measured, or follow from measured constants, ωB97M-V's values with 12 outer waters were 2.5 powers of ten off on average (50% of their mean size), with a mean error of +1.8. The other methods' average misses were: PBE0-D3(BJ) 3.3, r²SCAN-D4 2.9, CCSD(T) 2.5 (on 131). Between like-charged cases that differ only in the ion or the ligand, the 2741 changes were off by 67% of their measured mean size, and 92% of the 1754 of a power of ten or more had the right sign. Within one oxidation state, the 2708 changes were off by 67% of their measured mean size, and 92% of the 1736 of a power of ten or more had the right sign. The check of ωB97M-V, whose marks were 2 powers of ten, 50% and 85%, was missed. For the 80 with a ligand that we class, like this one, as binding by three or more donors, the mean error was +6.2, with a standard deviation of 4.0. For the 20 with this case's charges, the mean error was +9.3, with a standard deviation of 4.6. For the 25 with this ion, the mean error was +1.1, with a standard deviation of 2.6. For the 21 with this ligand, the mean error was +11.7, with a standard deviation of 2.4.", "scatter": "Independent searches of one solute's outer waters scatter by about 6 kJ/mol, which here is a standard deviation of about 1.4 in the value.", "log₁₀ K of binding": {"ωB97M-V": 28.3, "PBE0-D3(BJ)": 32.5, "r²SCAN-D4": 30.6}, "agreement": "The 3 methods agree in sign, and span 4.2, or 15% of ωB97M-V's value. They share the structures and the model of the water, whose errors aren't in that spread."}, {"model": "with no outer waters", "equation": "[Cd(H₂O)₇]²⁺ + C₁₀H₁₂N₂O₈⁴⁻ ⇌ [Cd(C₁₀H₁₂N₂O₈)(H₂O)]²⁻ + 6 H₂O", "known_error": "Against 553 binding constants that were measured, or follow from measured constants, ωB97M-V's values with no outer waters were 9.3 powers of ten off on average (185% of their mean size), with a mean error of +9.3. The other methods' average misses were: PBE0-D3(BJ) 10.0, r²SCAN-D4 10.1, LC-ωPBE-D3(BJ) 10.4, CCSD(T) 9.1 (on 188). Between like-charged cases that differ only in the ion or the ligand, the 2741 changes were off by 121% of their measured mean size, and 93% of the 1754 of a power of ten or more had the right sign. Within one oxidation state, the 2708 changes were off by 120% of their measured mean size, and 93% of the 1736 of a power of ten or more had the right sign. The check of ωB97M-V, whose marks were 2 powers of ten, 50% and 85%, was missed. For the 80 with a ligand that we class, like this one, as binding by three or more donors, the mean error was +16.8, with a standard deviation of 9.9. For the 20 with this case's charges, the mean error was +22.1, with a standard deviation of 4.2. For the 25 with this ion, the mean error was +6.9, with a standard deviation of 4.5. For the 21 with this ligand, the mean error was +27.0, with a standard deviation of 9.8.", "log₁₀ K of binding": {"ωB97M-V": 41.5, "PBE0-D3(BJ)": 42.2, "r²SCAN-D4": 40.6, "LC-ωPBE-D3(BJ)": 45.0}, "agreement": "The 4 methods agree in sign, and span 4.4, or 11% of ωB97M-V's value. They share the structures and the model of the water, whose errors aren't in that spread.", "in_another_continuum": {"ωB97M-V in C-PCM": 53.8}}], "free_energy's_parts_kJ_per_mol": {"ωB97M-V energy in a vacuum": -2483.6, "ωB97M-V SMD solvation": 2337.9, "B3LYP-D4 nuclear motion, with spin and symmetry": -91.4, "total with no outer waters": -237.1, "ωB97M-V change to the model with outer waters": 75.8, "total with 12 outer waters": -161.3}, "species": [{"species": "[Cd(H₂O)₇]²⁺", "spin": "singlet", "coordination_number": 7, "shape": "capped trigonal prismatic", "bonds_to_the_centre": [{"donor": "H₂O", "B3LYP-D4_lengths_Å": [2.363, 2.377, 2.39, 2.394, 2.402, 2.414, 2.434], "ωB97M-V_bond_orders": [0.1, 0.1, 0.09, 0.09, 0.09, 0.09, 0.08]}], "ωB97M-V_charges_e": {"Cd": 1.61, "H₂O, on average": 0.06}, "most_positive_proton": {"on": "O", "ωB97M-V_charge_e": 0.429, "B3LYP-D4_bond_length_Å": 0.971}, "ωB97M-V_levels_eV": {"highest filled": -11.826, "lowest empty": 0.205}, "ωB97M-V_dipole_D": 5.0, "ωB97M-V_SMD_solvation_energy_kJ_per_mol": -905.4, "B3LYP-D4_zero_point_energy_kJ_per_mol": 440.9, "B3LYP-D4_symmetric_stretch_of_the_bonds_to_the_centre_cm⁻¹": 290, "symmetry_number": 2, "searched": {"relaxations by the learned potential": 264, "constitutions ranked by DFT": 12, "forms that DFT began to relax": 7}, "other_forms": [{"form": "[Cd(H₂O)₆]²⁺", "spin": "singlet", "shape": "octahedral", "donors": {"H₂O": 6}, "free_energy_above_it_with_no_outer_waters_kJ_per_mol": {"ωB97M-V": -4.4, "PBE0-D3(BJ)": -9.8, "r²SCAN-D4": -1.4, "LC-ωPBE-D3(BJ)": -11.4}}, {"form": "[Cd(H₂O)₅]²⁺", "spin": "singlet", "shape": "trigonal bipyramidal", "donors": {"H₂O": 5}, "free_energy_above_it_with_no_outer_waters_kJ_per_mol": {"ωB97M-V": 10.3, "PBE0-D3(BJ)": 2.7, "r²SCAN-D4": 17.3, "LC-ωPBE-D3(BJ)": -0.6}}], "forms_compared_with_outer_waters": {"about": "Each is from its own search, and as DFT left it. Their free energies are by ωB97M-V and the learned potential's vibrations, and are unsure by about 10 kJ/mol. ", "forms": [{"form": "[Cd(H₂O)₇]²⁺", "spin": "singlet", "shape": "capped trigonal prismatic", "donors": {"H₂O": 7}, "free_energy_kJ_per_mol": 0}, {"form": "[Cd(H₂O)₆]²⁺", "spin": "singlet", "shape": "octahedral", "donors": {"H₂O": 6}, "free_energy_kJ_per_mol": 0}]}, "its_clusters_with_outer_waters": [{"hydrogen_bonds_given_to_the_outer_waters": 13, "hydrogen_bonds_taken_from_them": 3, "ωB97M-V_charge_on_them_e": 0.59, "B3LYP-D4_bonds_to_the_centre_Å": {"H₂O": [2.393, 2.398, 2.408, 2.408, 2.417, 2.456, 2.457]}, "ωB97M-V_chemical_potential_less_that_with_no_outer_waters_kJ_per_mol": -9.7}, {"hydrogen_bonds_given_to_the_outer_waters": 14, "hydrogen_bonds_taken_from_them": 4, "ωB97M-V_charge_on_them_e": 0.58, "B3LYP-D4_bonds_to_the_centre_Å": {"H₂O": [2.386, 2.4, 2.403, 2.42, 2.434, 2.437, 2.493]}, "ωB97M-V_chemical_potential_less_that_with_no_outer_waters_kJ_per_mol": -15.1}]}, {"species": "C₁₀H₁₂N₂O₈⁴⁻", "spin": "singlet", "ωB97M-V_most_negative_donor's_charge_e": -0.8, "ωB97M-V_levels_eV": {"highest filled": -7.867, "lowest empty": 1.064}, "ωB97M-V_dipole_D": 9.21, "ωB97M-V_SMD_solvation_energy_kJ_per_mol": -2376.1, "B3LYP-D4_zero_point_energy_kJ_per_mol": 605.6, "symmetry_number": 1, "searched": {"relaxations by the learned potential": 352, "constitutions ranked by DFT": 1, "forms that DFT began to relax": 5}, "its_clusters_with_outer_waters": [{"hydrogen_bonds_given_to_the_outer_waters": 0, "hydrogen_bonds_taken_from_them": 13, "ωB97M-V_charge_on_them_e": -1.1, "ωB97M-V_chemical_potential_less_that_with_no_outer_waters_kJ_per_mol": -44.9}, {"hydrogen_bonds_given_to_the_outer_waters": 0, "hydrogen_bonds_taken_from_them": 13, "ωB97M-V_charge_on_them_e": -1.1, "ωB97M-V_chemical_potential_less_that_with_no_outer_waters_kJ_per_mol": -43.7}, {"hydrogen_bonds_given_to_the_outer_waters": 0, "hydrogen_bonds_taken_from_them": 13, "ωB97M-V_charge_on_them_e": -1.13, "ωB97M-V_chemical_potential_less_that_with_no_outer_waters_kJ_per_mol": -47.0}]}, {"species": "[Cd(C₁₀H₁₂N₂O₈)(H₂O)]²⁻", "spin": "singlet", "coordination_number": 7, "shape": "distorted pentagonal bipyramidal", "opposite_each_other": ["carboxyl O of C₁₀H₁₂N₂O₈ and carboxyl O of C₁₀H₁₂N₂O₈"], "bonds_to_the_centre": [{"donor": "carboxyl O of C₁₀H₁₂N₂O₈", "B3LYP-D4_lengths_Å": [2.311, 2.316, 2.369, 2.402], "ωB97M-V_bond_orders": [0.11, 0.11, 0.1, 0.09]}, {"donor": "amine N of C₁₀H₁₂N₂O₈", "B3LYP-D4_lengths_Å": [2.46, 2.466], "ωB97M-V_bond_orders": [0.09, 0.09]}, {"donor": "H₂O", "B3LYP-D4_lengths_Å": [2.448], "ωB97M-V_bond_orders": [0.08]}], "ωB97M-V_charges_e": {"Cd": 1.54, "C₁₀H₁₂N₂O₈": -3.57, "H₂O": 0.03}, "most_positive_proton": {"on": "O", "ωB97M-V_charge_e": 0.423, "B3LYP-D4_bond_length_Å": 0.97}, "ωB97M-V_levels_eV": {"highest filled": -8.868, "lowest empty": 0.885}, "ωB97M-V_dipole_D": 9.14, "ωB97M-V_SMD_solvation_energy_kJ_per_mol": -758.9, "B3LYP-D4_zero_point_energy_kJ_per_mol": 681.6, "symmetry_number": 1.0, "searched": {"relaxations by the learned potential": 396, "constitutions ranked by DFT": 32, "forms that DFT began to relax": 9}, "other_forms": [{"form": "[Cd(C₁₀H₁₂N₂O₈)]²⁻", "spin": "singlet", "shape": "octahedral", "donors": {"carboxyl O of C₁₀H₁₂N₂O₈": 4, "amine N of C₁₀H₁₂N₂O₈": 2}, "free_energy_above_it_with_no_outer_waters_kJ_per_mol": {"ωB97M-V": 2.9, "PBE0-D3(BJ)": -2.0, "r²SCAN-D4": 4.5, "LC-ωPBE-D3(BJ)": -4.4}}], "B3LYP-D4_harmonic_wavenumbers_cm⁻¹": "20 34 38 48 64 77 81 92 99 105 111 116 129 149 163 174 194 198 207 218 239 266 271 340 358 363 374 388 422 444 446 483 496 510 546 561 594 604 629 668 716 723 734 738 855 875 921 926 932 936 975 990 991 993 1017 1034 1088 1144 1148 1150 1205 1242 1274 1288 1289 1315 1335 1337 1345 1354 1358 1388 1404 1410 1416 1416 1420 1441 1443 1450 1451 1465 1474 1555 1586 1589 1592 1599 3004 3013 3026 3027 3035 3036 3095 3096 3099 3100 3105 3119 3724 3824", "B3LYP-D4_atoms_Å": "Cd 0.000 0.000 0.000; O -0.652 1.789 1.410; C -0.404 2.969 1.012; O -0.571 4.002 1.703; C 0.199 3.153 -0.390; N -0.127 2.071 -1.320; C -1.504 2.169 -1.820; C -2.324 0.869 -1.890; O -2.016 -0.105 -1.135; O -3.311 0.874 -2.662; C 0.865 1.926 -2.399; C 0.846 0.544 -3.041; N 1.180 -0.537 -2.098; C 0.676 -1.840 -2.534; C 0.456 -2.840 -1.388; O 0.243 -2.379 -0.224; O 0.454 -4.058 -1.684; C 2.610 -0.584 -1.767; C 3.068 0.187 -0.517; O 2.236 0.408 0.418; O 4.279 0.502 -0.468; H -0.099 4.142 -0.780; H 1.290 3.177 -0.245; H -2.084 2.822 -1.149; H -1.528 2.644 -2.816; H 0.693 2.678 -3.191; H 1.859 2.130 -1.978; H 1.551 0.549 -3.894; H -0.151 0.339 -3.455; H -0.311 -1.699 -2.999; H 1.329 -2.306 -3.294; H 3.223 -0.251 -2.622; H 2.895 -1.627 -1.563; O -0.601 -1.136 2.083; H -1.518 -0.964 2.350; H -0.605 -2.035 1.711", "its_clusters_with_outer_waters": [{"hydrogen_bonds_given_to_the_outer_waters": 2, "hydrogen_bonds_taken_from_them": 11, "ωB97M-V_charge_on_them_e": -0.65, "B3LYP-D4_bonds_to_the_centre_Å": {"carboxyl O of C₁₀H₁₂N₂O₈": [2.286, 2.305, 2.403, 2.452], "amine N of C₁₀H₁₂N₂O₈": [2.493, 2.52], "H₂O": [2.383]}, "ωB97M-V_chemical_potential_less_that_with_no_outer_waters_kJ_per_mol": -36.0}], "the_first_cluster's_B3LYP-D4_atoms_Å": "Cd 0.000 0.000 0.000; O -0.534 2.083 1.179; C 0.234 3.045 0.896; O 0.525 3.981 1.691; C 0.901 3.077 -0.476; N 0.409 2.056 -1.399; C -0.894 2.404 -1.975; C -1.955 1.300 -2.051; O -1.841 0.258 -1.330; O -2.937 1.511 -2.800; C 1.411 1.708 -2.420; C 1.228 0.307 -2.980; N 1.359 -0.742 -1.954; C 0.813 -2.018 -2.418; C 0.355 -2.939 -1.286; O -0.056 -2.392 -0.215; O 0.367 -4.174 -1.497; C 2.738 -0.884 -1.464; C 3.108 -0.059 -0.226; O 2.209 0.257 0.604; O 4.326 0.219 -0.061; H 0.803 4.099 -0.886; H 1.972 2.912 -0.295; H -1.365 3.190 -1.365; H -0.776 2.828 -2.987; H 1.378 2.425 -3.261; H 2.408 1.804 -1.970; H 1.970 0.155 -3.787; H 0.233 0.212 -3.435; H -0.088 -1.818 -3.019; H 1.521 -2.565 -3.065; H 3.466 -0.670 -2.263; H 2.904 -1.928 -1.155; O -0.655 -0.684 2.187; H -1.613 -0.447 2.345; H -0.627 -1.662 2.283; O 4.626 2.021 1.987; H 4.539 1.360 1.254; H 5.576 2.199 2.053; O 1.654 0.378 3.316; H 0.774 0.005 3.082; H 2.085 0.441 2.437; O -2.687 2.553 2.796; H -1.878 2.440 2.241; H -2.339 2.617 3.716; O -3.148 3.744 -4.365; H -3.065 2.940 -3.792; H -4.037 3.687 -4.743; O -1.494 2.623 5.310; H -0.571 2.737 4.957; H -1.666 3.423 5.829; O 0.963 2.898 4.199; H 0.757 3.352 3.348; H 1.247 1.994 3.913; O 0.327 -5.856 0.696; H 0.322 -5.280 -0.106; H 0.017 -5.249 1.394; O -3.980 -0.807 -0.055; H -4.790 -0.415 -0.414; H -3.248 -0.430 -0.605; O -0.693 -3.497 2.097; H -0.511 -3.208 1.160; H -1.642 -3.695 2.124; O -3.250 -0.114 2.521; H -3.585 -0.289 1.610; H -3.181 0.869 2.608; O 3.314 4.505 1.766; H 2.347 4.346 1.718; H 3.720 3.612 1.814; O 6.310 -0.520 -1.796; H 7.127 -0.302 -1.323; H 5.585 -0.260 -1.177"}], "run_times": ["a search by a learned potential (OrbMol-v2, with a cheap continuum), with single points by B3LYP-D4 in C-PCM water in PySCF, 2 runs (3 to 25 atoms): 18 to 315 s each on 8 vCPUs (AMD EPYC).", "relaxation of the likeliest forms by B3LYP-D4 in C-PCM water, in PySCF, 3 runs (16 to 25 atoms): 116 to 539 s each on 8 vCPUs (AMD EPYC, Intel Xeon).", "a search by a learned potential (OrbMol-v2, with a cheap continuum), with single points and forces by B3LYP-D4 in C-PCM water in PySCF (25 atoms): 228 s on 8 vCPUs (Intel Xeon).", "relaxation of the likeliest forms by B3LYP-D4 in C-PCM water, in PySCF (3 atoms): 17 s on 4 vCPUs (AMD EPYC).", "vibrations by B3LYP-D4 in C-PCM water, in PySCF (3 atoms): 5 s on 4 vCPUs (AMD EPYC).", "def2-TZVPD single points in PySCF, in four functionals in SMD water, and in ωB97M-V also in C-PCM and a vacuum, 6 runs (3 to 22 atoms): 11 to 741 s each on 4 vCPUs (AMD EPYC, Intel Xeon).", "vibrations by B3LYP-D4 in C-PCM water, in PySCF, 4 runs (16 to 22 atoms): 158 to 408 s each on 16 vCPUs (AMD EPYC, Intel Xeon).", "a search of outer waters by a learned potential (OrbMol-v2, with a cheap continuum), 8 runs (55 to 72 atoms): 699 to 1,637 s each on 32 vCPUs (AMD EPYC, Intel Xeon).", "relaxation with outer waters by B3LYP-D4 in C-PCM water, in PySCF, 4 runs (55 to 58 atoms): 500 to 903 s each on 16 vCPUs (AMD EPYC, Intel Xeon).", "def2-TZVPD single points in PySCF, in three functionals in SMD water, 2 runs (58 atoms): 701 to 724 s each on 32 vCPUs (AMD EPYC).", "def2-TZVPD single points in PySCF, in three functionals in SMD water, 2 runs (55 atoms): 931 to 1,082 s each on 16 vCPUs (AMD EPYC).", "vibrations with outer waters by B3LYP-D4 in C-PCM water, in PySCF, 25 runs (58 to 72 atoms): 2,140 to 4,007 s each on 32 vCPUs (AMD EPYC, Intel Xeon).", "a search by a learned potential (OrbMol-v2, with a cheap continuum), with single points by B3LYP-D4 in C-PCM water in PySCF (32 atoms): 749 s on 16 vCPUs (AMD EPYC).", "relaxation of the likeliest forms by B3LYP-D4 in C-PCM water, in PySCF, 2 runs (32 to 42 atoms): 1,535 to 2,988 s each on 16 vCPUs (AMD EPYC).", "def2-TZVPD single points in PySCF, in four functionals in SMD water, and in ωB97M-V also in C-PCM and a vacuum, 4 runs (32 atoms): 1,135 to 1,642 s each on 8 vCPUs (AMD EPYC).", "vibrations by B3LYP-D4 in C-PCM water, in PySCF, 3 runs (32 to 36 atoms): 958 to 2,993 s each on 32 vCPUs (AMD EPYC).", "relaxation with outer waters by B3LYP-D4 in C-PCM water, in PySCF, 4 runs (68 to 72 atoms): 1,056 to 3,103 s each on 32 vCPUs (AMD EPYC).", "def2-TZVPD single points in PySCF, in three functionals in SMD water, 4 runs (68 to 72 atoms): 1,332 to 1,394 s each on 60 vCPUs (Intel Xeon).", "a search by a learned potential (OrbMol-v2, with a cheap continuum), with single points and forces by B3LYP-D4 in C-PCM water in PySCF (48 atoms): 3,061 s on 16 vCPUs (AMD EPYC).", "def2-TZVPD single points in PySCF, in four functionals in SMD water, and in ωB97M-V also in C-PCM and a vacuum, 4 runs (33 to 36 atoms): 967 to 1,589 s each on 16 vCPUs (AMD EPYC)."]}